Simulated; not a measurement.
{"formula": "ScHf3Te8", "space_group": "R-3m", "property": "one free layer's structure and bands, and the energy to peel it off the crystal", "method": {"name": "r²SCAN+rVV10", "program": "dft", "known_error": "In our tests its exfoliation energies lay within the wide scatter of measurements for three crystals and 35% under the one measurement for a fourth, and of gapless layers only graphene has been compared, whose work function it put 0.3 eV too low."}, "notes": ["The layer's values leave out spin–orbit coupling.", "The shortest contact between the crystal's layers is Te–Te.", "The layer was relaxed with about 14 Å of vacuum between its images, keeping its symmetry, and wasn't tested for distortions or unstable vibrations. Its cell is converged to about 0.3% by its stress, with any steps made between relaxations in fixed cells.", "The space group and the ground state are the bulk crystal's, as are the sizes of the errors in the later notes, though their warnings about the method hold for the layer too."], "caution": "Some of these results are doubtful; see the notes after them.", "values": {"exfoliation_energy_meV_per_Å2": 17.2, "exfoliation_energy_meV_per_atom": 78, "exfoliation_energy_from_a_better_stacking_meV_per_Å2": 20.3, "layer_band_gap_eV": 0.0, "layer_states_at_fermi_level_per_eV_per_atom": 0.16, "layer_work_function_eV": 5.52, "layer_magnetic_order": "none", "layer_thickness_between_outermost_nuclei_Å": 3.54, "layer_strain_when_freed_percent": {"least": -0.5, "greatest": -0.3}, "layer_spacing_in_the_crystal_Å": 6.91, "shortest_contact_between_layers_Å": 4.1}, "structure": {"free_layer": {"layer_group_in_its_standard_setting": "p-3m1", "cell": {"a": 7.909, "b": 7.909, "gamma": 120.0}, "columns": ["element", "x", "y", "height_Å"], "atoms": [["Sc", 0.0, 0.0, 0.0], ["Hf", 0.0, 0.5, 0.0], ["Hf", 0.5, 0.0, 0.0], ["Hf", 0.5, 0.5, 0.0], ["Te", 0.3333, 0.6667, -1.77], ["Te", 0.3367, 0.1683, -1.764], ["Te", 0.8317, 0.1683, -1.764], ["Te", 0.8317, 0.6633, -1.764], ["Te", 0.1683, 0.3367, 1.764], ["Te", 0.1683, 0.8317, 1.764], ["Te", 0.6633, 0.8317, 1.764], ["Te", 0.6667, 0.3333, 1.77]], "relaxed_in": "r²SCAN+rVV10"}, "bulk_crystal": {"cell": {"a": 7.94, "c": 20.739}, "sites": [["Sc", "3a", 0, 0, 0], ["Hf", "9e", 0.5, 0, 0], ["Te", "6c", 0, 0, 0.2486], ["Te", "18h", 0.1651, 0.8349, 0.5824]], "relaxed_in": "r²SCAN+rVV10", "starting_structure": "a calculated one from the Alexandria database"}}, "ground_state": {"method": "r²SCAN+rVV10", "program": "dft", "energy_above_hull_meV_per_atom": 23, "magnetic_order": "none"}, "notes_on_the_results": {"notes": ["By an estimate from runs of rigid layers, the crystal would gain 3.1 meV/Å² by sliding its layers to another stacking.", "The remaining notes are on the crystal's structure and ground state.", "The crystal's relaxation began in space group C2/m with 12 atoms in the primitive cell, and ended within 0.03 Å of the higher symmetry of space group R-3m."]}, "run_times": {"this_property": ["r²SCAN+rVV10 single point, 13 runs (12 atoms): from 8 s (49 k-points, cell with vacuum) to 79 s (490 k-points) on 16 vCPUs, summing to 11 min.", "r²SCAN+rVV10 single point (12 atoms, 49 k-points, cell with vacuum): 27 s on 4 vCPUs (Intel Xeon).", "r²SCAN+rVV10 relaxation in a fixed cell, 3 runs (12 atoms, 49 k-points, cell with vacuum): from 11 s to 20 s (both of those: 4 steps) on 16 vCPUs, summing to 44 s.", "r²SCAN+rVV10 single point with band energies (12 atoms, 49 k-points, bands at 51 k-points, cell with vacuum): 38 s on 16 vCPUs (Intel Xeon).", "Together these used 3.4 vCPU-hours."]}}